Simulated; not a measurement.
{"formula": "HfRhPdZn", "space_group": "F-43m", "property": "plasma frequency and Fermi velocity", "method": {"name": "r²SCAN", "program": "The DFT code and BoltzTraP2 26.3.1", "known_error": "In our tests on 28 metals, its plasma frequencies missed the measured ones by 13% in the median and were mostly too high, most of all in the magnets Fe and FeSn, at 1.7 and 2.6 times the measured."}, "notes": ["BoltzTraP2 interpolated the bands from 120 irreducible k-points. The sums over the Fermi surface are at 300 K, without spin–orbit coupling. The plasma frequency is Drude's, unscreened. All electrons are taken to have one mean free path λ, which isn't calculated. Correlations that make electrons heavier are left out."], "structure": {"cell": {"a": 6.293}, "sites": [["Hf", "4a", 0, 0, 0], ["Rh", "4c", 0.25, 0.25, 0.25], ["Pd", "4d", 0.75, 0.75, 0.75], ["Zn", "4b", 0.5, 0.5, 0.5]], "relaxed_in": "r²SCAN", "starting_structure": "a calculated one from the Open Quantum Materials Database"}, "values": {"plasma_frequency_eV": 5.44, "rms_fermi_velocity_1e5_m_per_s": 5.7, "resistivity_times_mean_free_path_1e-16_ohm_m2": 9.89}, "ground_state": {"method": "r²SCAN", "program": "dft", "energy_above_hull_meV_per_atom": 51, "magnetic_order": "none"}, "notes_on_the_results": {"notes": ["On their own k-mesh, these sums have 0.54 states per eV and atom at the Fermi level."]}, "run_times": {"this_property": ["r²SCAN single point with band energies, 3 runs (4 atoms, 9×9×9 k-mesh): from 6 s (bands at 56 k-points) to 27 s (bands at 320 k-points) on 4 vCPUs (Intel Xeon), summing to 42 s.", "BoltzTraP2, band interpolation and Boltzmann transport, 2 runs (4 atoms, 3 bands): 8 s (56 irreducible k-points) and 15 s (120 irreducible k-points) on 4 vCPUs (AMD EPYC).", "Together these used 4.3 vCPU-minutes."]}}